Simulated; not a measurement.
{"formula": "CuGaAl4Se8", "space_group": "P-42m", "property": "orbital make-up of the electronic states", "method": {"name": "r²SCAN, with Löwdin's projections of the states", "program": "our DFT code", "known_error": "In our tests on 61 crystals, our DFT code and VASP agreed within 0.05 eV on a centre and 1 point on a share nine times in ten, but another choice of orbitals often changes a share by 10 to 60% of itself, and typically moves a centre by 0.1 eV, or by 0.3 for an early metal's d and 0.7 for a metal's p."}, "notes": ["Our DFT code projects the states on free atoms' orbitals, made orthogonal by Löwdin's method, and our own script averages over energy, so counts and shares are approximate.", "A shell's centre is the mean energy of the middle 80% of its filled states, over all its element's atoms, and its marks are the means around their 10% and 90% points. Its count includes its share of the bonds, so a formally empty shell has one too.", "The shares of the highest filled and the lowest empty state are means over any states that are degenerate with them. Those within 0.3 eV can differ, since a flatter band nearby can outweigh that state.", "The rest of the states lies in shells that aren't named, such as most elements' outer s, or in no orbital, as between the atoms. Most metals' empty p shells aren't projected on, so their neighbours' counts and shares take in part of that weight.", "These states are calculated without spin–orbit coupling, which would split Se 4p.", "The remaining notes are on the crystal's structure and ground state.", "r²SCAN puts Cu's and Ag's filled d levels too high, so such a compound's gap is typically 0.6 to 1.1 eV too narrow, and can close."], "values": {"filled_shells": {"Cu 3d": {"electrons_per_atom": 9.8, "centre_eV": -1.25, "lower_mark_eV": -3.0, "upper_mark_eV": -0.4}, "Ga 4s": {"electrons_per_atom": 1.0, "centre_eV": -8.29, "lower_mark_eV": -14.7, "upper_mark_eV": -5.5}, "Ga 4p": {"electrons_per_atom": 1.7, "centre_eV": null, "lower_mark_eV": null, "upper_mark_eV": -2.8}, "Al 3p": {"electrons_per_atom": 1.6, "centre_eV": null, "lower_mark_eV": null, "upper_mark_eV": -2.5}, "Se 4p": {"electrons_per_atom": 4.6, "centre_eV": -3.5, "lower_mark_eV": -6.1, "upper_mark_eV": -1.5}}, "shares_within_0.3_eV_of_the_valence_band_top_percent": {"Se 4p": 49, "Cu 3d": 45, "Al 3p": 3, "the rest": 3}, "shares_within_0.3_eV_of_the_conduction_band_bottom_percent": {"Se 4p": 40, "Ga 4s": 38, "Al 3p": 5, "Ga 4p": 1, "the rest": 17}, "shares_of_the_highest_filled_state_percent": {"Se 4p": 57, "Cu 3d": 40, "the rest": 3}, "shares_of_the_lowest_empty_state_percent": {"Se 4p": 35, "Ga 4s": 34, "Cu 3d": 1, "Al 3p": 1, "the rest": 30}}, "structure": {"cell": {"a": 5.458, "c": 11.204}, "sites": [["Cu", "1a", 0, 0, 0], ["Ga", "1b", 0.5, 0.5, 0.5], ["Al", "4m", 0, 0.5, 0.246], ["Se", "4n", 0.2366, 0.2366, 0.382], ["Se", "4n", 0.2573, 0.2573, 0.876]], "relaxed_in": "r²SCAN", "starting_structure": "a calculated one, made by putting other elements into a structure from the Materials Project or the Crystallography Open Database and relaxing it with the learned potential PET-OMat"}, "ground_state": {"method": "r²SCAN", "program": "our DFT code", "energy_above_hull_meV_per_atom": 9, "magnetic_order": "none"}, "notes_on_the_results": {"notes": ["Part of Ga 4p lies far down, among the s bands, which pull its lower mark down to −14.2 eV, and can pull its centre too, which comes out at −6.66 eV, so neither is given as a value.", "Part of Al 3p lies far down, among the s bands, which pull its lower mark down to −13.9 eV, and can pull its centre too, which comes out at −6.56 eV, so neither is given as a value.", "Energies are from the valence-band top, and states are counted down to −12 eV, or −17 for Ga 4s, Ga 4p, Al 3p and Se 4p. A shell may have gaps between its marks, so its centre is a mean and needn't be a level. Weight in a distant band can pull a mark far out, and the centre too."]}, "run_times": {"this_property": ["Our DFT code, r²SCAN single point with density of states (14 atoms, 75 k-points, 500-point k-mesh for the density of states): 52 s on 16 vCPUs (Intel Xeon)."]}}